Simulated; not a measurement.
{"material": "YIn₃ on SiGe(001)", "family": "metallic compounds on silicon and germanium", "design": {"semiconductor": "SiGe", "face": "(001)", "contact": "YIn3"}, "name": "YIn₃ on SiGe(001)", "semiconductor": "SiGe", "semiconductor_face": "(001)", "contact": "YIn3", "contact_structure": "relaxed from COD 1539399", "contact_space_group": "Pm-3m", "spin": "none, so any magnetic order is left out", "terminating_element": null, "segregated_element": null, "method": "Periodic cells of alternating semiconductor and contact, each with two interfaces and its own orientation of the contact, which takes the strain. The learned potential PET-MAD chose each cell's endings and arrangement. Our DFT code then relaxed all but the semiconductor's middle in r²SCAN (PAW, 480 eV). A barrier joins r²SCAN's Fermi level to the bulk's HSE06 band edges through the electrostatic potential in that middle, with spin–orbit coupling in the valence edge. It and the interface energy are means of the cell's two interfaces. The interface energy is against the bulk semiconductor and the strained contact, whose strain energy is the learned potential's, at the chemical potentials given, which are in the middle of any range that is left free, and against the pure element for any added atoms. That with no reservoir has each cell at the potentials that favour it least, of those that the two crystals allow. A relaxation has settled once its forces are under 0.12 eV/Å and the next step promises under 0.03 eV, or once they are under 0.35 eV/Å and two steps have gained under 0.03 eV.", "check_against_measurements": {"summary": "This method failed its comparison with measurements on such contacts. Against published barriers of 12 compound contacts on Si and Ge, half of them sputtered nitrides and most with one reading, it was 0.30 eV off (root mean square). The difference between two contacts was 0.36 eV off, which is worse than the 0.26 eV of predicting none, and had the right sign in only 7 of 18 pairs that differ by 0.2 eV or more. Three of the nitrides, including the worst miss, had an amorphous layer at the interface, which the calculation lacks, but it fails without them too. SiGe and interface energies are unchecked. So these values are this method's, and aren't known to be a real contact's.", "properties": {}}, "notes": ["every interface is clean and at 0 K; the search lets the outer 3 to 4 Å of each crystal mix, which for a reactive metal can take up most or all of the contact, as that may be only 11 Å thick", "the search is short and can miss the lowest arrangement, and the barriers have no image lowering or band bending", "the k-mesh is shifted to leave out the zone's centre, so states at a band's very edge aren't sampled; a negative barrier means that the Fermi level lies in the band, and its size is rough", "VASP supplied the band edges' small steps from the k-mesh to the true extrema, and the spin–orbit shift", "SiGe is an ordered crystal, which stands for the alloy with equal parts"], "electron_barrier_eV": 0.38, "hole_barrier_eV": 0.65, "hse06_band_gap_eV": 1.03, "interface_energy_J_per_m2": 0.54, "interface_energy_with_no_reservoir_J_per_m2": 1.14, "values_are": "means over the cells", "cells_without_a_result": 0, "barrier_standard_error_eV": 0.08, "barrier_standard_error_is": "from the 0.14 eV by which such a contact's cells usually scatter", "chemical_potentials_against_the_elements_eV": {"Si": 0.01, "Ge": 0.01, "Y": -1.09, "In": -0.35}, "cells": [{"contact_face": "(110)", "contact_strains_percent": [4.1, -1.9], "area_angstrom2": 92.2, "formula": "Ge54In39Si48Y19", "electron_barrier_eV": 0.3, "hole_barrier_eV": 0.74, "interface_energy_J_per_m2": 0.55, "k_mesh": [4, 2, 1], "largest_force_eV_per_angstrom": 0.06, "relaxation_settled": true, "thickest_mixed_layer_angstrom": 0.6, "contact_atoms": 58, "contact_atoms_over_3.6_angstrom_from_the_semiconductors": 42, "structure_from_the_learned_potential": {"lattice_angstrom": [[7.841, 0.0, 0.0], [0.0, 11.762, 0.0], [0.462, 4.555, 39.66]], "species": ["In", "In", "In", "Y", "Y", "Y", "In", "In", "In", "In", "In", "In", "Y", "In", "In", "Y", "Y", "In", "Y", "Ge", "Ge", "Ge", "Ge", "Ge", "Ge", "Y", "Si", "Si", "Si", "Si", "Si", "Si", "Ge", "Ge", "Ge", "Ge", "Ge", "Ge", "Si", "Si", "Si", "Si", "Si", "Si", "Ge", "Ge", "Ge", "Ge", "Ge", "Ge", "Si", "Si", "Si", "Si", "Si", "Si", "Ge", "Ge", "Ge", "Ge", "Ge", "Ge", "Si", "Si", "Si", "Si", "Si", "Si", "Ge", "Ge", "Ge", "Ge", "Ge", "Ge", "Si", "Si", "Si", "Si", "Si", "Si", "Ge", "Ge", "Ge", "Ge", "Ge", "Ge", "Si", "Si", "Si", "Si", "Si", "Si", "Ge", "Ge", "Ge", "Ge", "Ge", "Ge", "Si", "Si", "Si", "Si", "Si", "Si", "Ge", "Ge", "Ge", "Ge", "Ge", "Ge", "Si", "Si", "Si", "Si", "Si", "Si", "Ge", "Ge", "Ge", "Ge", "Ge", "Ge", "Y", "Y", "Y", "Y", "In", "Y", "In", "In", "In", "In", "In", "In", "In", "In", "Y", "Y", "In", "In", "In", "Y", "In", "In", "In", "In", "In", "In", "In", "In", "In", "Y", "Y", "Y", "In", "In", "In", "In", "In", "In"], "cartesian_positions_angstrom": [[4.756, 3.354, -16.034], [7.4, 11.121, -15.954], [2.104, 7.221, -15.907], [2.203, 1.343, -16.024], [4.798, 9.165, -15.879], [7.32, 5.29, -15.663], [4.528, 6.176, -14.488], [2.112, 10.154, -14.345], [7.447, 2.216, -14.44], [4.88, 0.553, -14.336], [7.516, 8.305, -14.34], [2.162, 4.2, -14.211], [4.889, 3.43, -12.861], [4.564, 9.848, -12.805], [2.335, 1.238, -12.781], [7.498, 11.226, -12.636], [2.173, 7.181, -12.534], [-0.041, 4.469, -12.259], [5.928, 7.109, -11.932], [7.73, 1.972, -10.805], [0.03, 9.22, -10.53], [3.949, 5.455, -10.436], [3.886, 8.893, -10.398], [3.74, 2.844, -10.34], [0.187, 6.417, -10.215], [3.908, 0.05, -10.206], [5.883, 2.099, -9.186], [1.737, 2.094, -9.172], [5.906, 9.622, -9.136], [1.927, 9.631, -9.108], [5.928, 5.917, -8.986], [2.093, 5.89, -8.921], [5.854, 0.009, -7.776], [1.951, 0.012, -7.778], [5.912, 3.925, -7.625], [1.889, 3.901, -7.585], [5.888, 7.837, -7.543], [2.049, 7.841, -7.526], [3.908, 0.001, -6.3], [3.911, 3.919, -6.268], [3.966, 7.848, -6.169], [-0.016, -0.001, -6.338], [-0.024, 3.925, -6.198], [0.035, 7.834, -6.222], [3.921, 1.96, -4.852], [3.921, 5.881, -4.852], [3.921, 9.802, -4.852], [0.0, 1.96, -4.852], [0.0, 5.881, -4.852], [0.0, 9.802, -4.852], [5.881, 9.802, -3.465], [5.881, 1.96, -3.465], [5.881, 5.881, -3.465], [1.96, 9.802, -3.465], [1.96, 1.96, -3.465], [1.96, 5.881, -3.465], [5.881, 0.0, -2.079], [5.881, 3.921, -2.079], [5.881, 7.841, -2.079], [1.96, 0.0, -2.079], [1.96, 3.921, -2.079], [1.96, 7.841, -2.079], [0.0, 7.841, -0.693], [0.0, 0.0, -0.693], [0.0, 3.921, -0.693], [3.921, 7.841, -0.693], [3.921, 0.0, -0.693], [3.921, 3.921, -0.693], [0.0, 9.802, 0.693], [0.0, 1.96, 0.693], [0.0, 5.881, 0.693], [3.921, 9.802, 0.693], [3.921, 1.96, 0.693], [3.921, 5.881, 0.693], [1.96, 5.881, 2.079], [1.96, 9.802, 2.079], [1.96, 1.96, 2.079], [5.881, 5.881, 2.079], [5.881, 9.802, 2.079], [5.881, 1.96, 2.079], [1.96, 7.841, 3.465], [1.96, 0.0, 3.465], [1.96, 3.921, 3.465], [5.881, 7.841, 3.465], [5.881, 0.0, 3.465], [5.881, 3.921, 3.465], [3.921, 3.921, 4.852], [3.921, 7.841, 4.852], [3.921, 0.0, 4.852], [7.841, 3.921, 4.852], [7.841, 7.841, 4.852], [7.841, 0.0, 4.852], [3.924, 5.874, 6.247], [3.922, 9.8, 6.238], [3.919, 1.965, 6.246], [7.821, 5.88, 6.248], [7.841, 9.8, 6.23], [7.858, 1.959, 6.247], [5.89, 1.936, 7.621], [1.953, 9.753, 7.62], [1.949, 5.898, 7.616], [5.888, 9.835, 7.623], [1.97, 2.018, 7.666], [5.869, 5.818, 7.672], [2.03, 11.732, 8.929], [5.809, 7.863, 8.941], [1.942, 4.017, 9.066], [5.892, 3.815, 9.07], [5.929, 0.017, 9.063], [1.907, 7.808, 9.063], [0.15, 0.035, 10.39], [7.694, 7.789, 10.398], [3.914, 3.909, 10.443], [3.908, 11.685, 10.43], [3.918, 7.906, 10.433], [-0.003, 3.915, 10.524], [0.014, 9.794, 11.763], [4.448, 5.894, 11.748], [3.373, 1.932, 11.759], [7.228, 5.902, 11.874], [0.605, 1.922, 11.872], [3.903, 9.792, 11.953], [6.035, 0.116, 12.65], [1.768, 7.688, 12.713], [5.296, 7.902, 13.879], [2.506, 11.682, 13.884], [2.954, 5.168, 14.009], [7.84, 3.912, 13.958], [4.891, 2.617, 14.025], [7.816, 9.801, 14.414], [7.761, 0.95, 15.581], [0.04, 6.883, 15.584], [5.142, 10.787, 15.624], [2.671, 8.826, 15.651], [5.369, 5.081, 15.745], [2.458, 2.729, 15.762], [2.609, 5.912, 17.217], [5.22, 1.913, 17.251], [5.244, 7.905, 17.24], [2.58, 11.691, 17.25], [7.833, 3.917, 17.259], [7.826, 9.811, 17.472], [7.817, 6.828, 18.843], [2.633, 2.949, 18.878], [5.187, 10.792, 18.893], [2.609, 8.802, 18.91], [5.217, 4.897, 18.855], [7.844, 1.015, 18.861], [7.827, 9.811, 20.649], [2.613, 5.879, 20.45], [5.226, 1.967, 20.511], [5.204, 7.84, 20.471], [7.866, 3.913, 20.487], [2.595, 11.77, 20.489], [5.258, 4.875, 22.099], [7.842, 0.964, 22.145], [2.57, 8.894, 22.225], [7.845, 6.913, 22.082], [2.624, 2.904, 22.168], [5.21, 10.791, 22.114]]}, "structure_relaxed_in_r2scan": {"lattice_angstrom": [[7.841, 0.0, 0.0], [0.0, 11.762, 0.0], [0.483, 4.566, 39.699]], "species": ["In", "In", "In", "Y", "Y", "Y", "In", "In", "In", "In", "In", "In", "Y", "In", "In", "Y", "Y", "In", "Y", "Ge", "Ge", "Ge", "Ge", "Ge", "Ge", "Y", "Si", "Si", "Si", "Si", "Si", "Si", "Ge", "Ge", "Ge", "Ge", "Ge", "Ge", "Si", "Si", "Si", "Si", "Si", "Si", "Ge", "Ge", "Ge", "Ge", "Ge", "Ge", "Si", "Si", "Si", "Si", "Si", "Si", "Ge", "Ge", "Ge", "Ge", "Ge", "Ge", "Si", "Si", "Si", "Si", "Si", "Si", "Ge", "Ge", "Ge", "Ge", "Ge", "Ge", "Si", "Si", "Si", "Si", "Si", "Si", "Ge", "Ge", "Ge", "Ge", "Ge", "Ge", "Si", "Si", "Si", "Si", "Si", "Si", "Ge", "Ge", "Ge", "Ge", "Ge", "Ge", "Si", "Si", "Si", "Si", "Si", "Si", "Ge", "Ge", "Ge", "Ge", "Ge", "Ge", "Si", "Si", "Si", "Si", "Si", "Si", "Ge", "Ge", "Ge", "Ge", "Ge", "Ge", "Y", "Y", "Y", "Y", "In", "Y", "In", "In", "In", "In", "In", "In", "In", "In", "Y", "Y", "In", "In", "In", "Y", "In", "In", "In", "In", "In", "In", "In", "In", "In", "Y", "Y", "Y", "In", "In", "In", "In", "In", "In"], "cartesian_positions_angstrom": [[4.753, 3.356, -16.061], [7.376, 11.144, -15.972], [2.092, 7.221, -15.93], [2.176, 1.375, -16.012], [4.765, 9.176, -15.916], [7.328, 5.274, -15.766], [4.551, 6.204, -14.512], [2.087, 10.141, -14.376], [7.395, 2.245, -14.437], [4.869, 0.546, -14.361], [7.476, 8.267, -14.357], [2.127, 4.236, -14.214], [4.84, 3.449, -12.907], [4.55, 9.84, -12.827], [2.323, 1.203, -12.808], [7.478, 11.214, -12.681], [2.161, 7.158, -12.606], [-0.108, 4.457, -12.249], [5.893, 7.076, -11.924], [7.742, 1.96, -10.801], [0.003, 9.219, -10.519], [3.944, 5.435, -10.438], [3.92, 8.912, -10.394], [3.811, 2.853, -10.309], [0.18, 6.459, -10.225], [3.91, 0.064, -10.242], [5.915, 2.105, -9.148], [1.759, 2.091, -9.167], [5.903, 9.628, -9.101], [1.934, 9.608, -9.116], [5.924, 5.934, -8.99], [2.084, 5.882, -8.931], [5.847, 0.021, -7.764], [1.959, 0.009, -7.784], [5.922, 3.945, -7.62], [1.899, 3.9, -7.591], [5.887, 7.834, -7.533], [2.043, 7.828, -7.533], [3.908, -0.0, -6.293], [3.917, 3.924, -6.264], [3.96, 7.846, -6.162], [-0.012, -0.007, -6.332], [-0.014, 3.927, -6.194], [0.033, 7.831, -6.213], [3.921, 1.96, -4.852], [3.921, 5.881, -4.852], [3.921, 9.802, -4.852], [0.0, 1.96, -4.852], [0.0, 5.881, -4.852], [0.0, 9.802, -4.852], [5.881, 9.802, -3.465], [5.881, 1.96, -3.465], [5.881, 5.881, -3.465], [1.96, 9.802, -3.465], [1.96, 1.96, -3.465], [1.96, 5.881, -3.465], [5.881, 0.0, -2.079], [5.881, 3.921, -2.079], [5.881, 7.841, -2.079], [1.96, 0.0, -2.079], [1.96, 3.921, -2.079], [1.96, 7.841, -2.079], [0.0, 7.841, -0.693], [0.0, 0.0, -0.693], [0.0, 3.921, -0.693], [3.921, 7.841, -0.693], [3.921, 0.0, -0.693], [3.921, 3.921, -0.693], [0.0, 9.802, 0.693], [0.0, 1.96, 0.693], [0.0, 5.881, 0.693], [3.921, 9.802, 0.693], [3.921, 1.96, 0.693], [3.921, 5.881, 0.693], [1.96, 5.881, 2.079], [1.96, 9.802, 2.079], [1.96, 1.96, 2.079], [5.881, 5.881, 2.079], [5.881, 9.802, 2.079], [5.881, 1.96, 2.079], [1.96, 7.841, 3.465], [1.96, 0.0, 3.465], [1.96, 3.921, 3.465], [5.881, 7.841, 3.465], [5.881, 0.0, 3.465], [5.881, 3.921, 3.465], [3.921, 3.921, 4.852], [3.921, 7.841, 4.852], [3.921, 0.0, 4.852], [7.841, 3.921, 4.852], [7.841, 7.841, 4.852], [7.841, 0.0, 4.852], [3.926, 5.877, 6.245], [3.92, 9.801, 6.244], [3.915, 1.964, 6.244], [7.818, 5.878, 6.251], [7.839, 9.8, 6.226], [7.861, 1.961, 6.25], [5.886, 1.944, 7.614], [1.945, 9.758, 7.619], [1.953, 5.891, 7.613], [5.892, 9.834, 7.623], [1.974, 2.015, 7.668], [5.865, 5.823, 7.672], [2.02, 11.734, 8.938], [5.816, 7.862, 8.952], [1.955, 4.012, 9.07], [5.884, 3.824, 9.071], [5.915, 0.024, 9.051], [1.92, 7.807, 9.052], [0.135, 0.064, 10.38], [7.708, 7.778, 10.391], [3.919, 3.912, 10.475], [3.895, 11.683, 10.426], [3.931, 7.897, 10.433], [-0.001, 3.921, 10.495], [0.018, 9.807, 11.728], [4.487, 5.906, 11.772], [3.349, 1.915, 11.77], [7.197, 5.892, 11.865], [0.642, 1.947, 11.858], [3.921, 9.791, 11.969], [6.029, 0.08, 12.625], [1.792, 7.756, 12.672], [5.294, 7.93, 13.935], [2.514, 11.646, 13.919], [2.906, 5.23, 14.015], [7.838, 3.911, 13.98], [4.922, 2.573, 14.037], [7.809, 9.803, 14.369], [7.781, 0.965, 15.583], [0.033, 6.865, 15.588], [5.124, 10.821, 15.613], [2.697, 8.81, 15.653], [5.344, 5.068, 15.72], [2.483, 2.735, 15.72], [2.604, 5.899, 17.232], [5.228, 1.933, 17.266], [5.236, 7.884, 17.244], [2.572, 11.71, 17.25], [7.836, 3.913, 17.269], [7.819, 9.804, 17.418], [7.824, 6.855, 18.853], [2.613, 2.929, 18.855], [5.188, 10.785, 18.87], [2.604, 8.827, 18.888], [5.226, 4.908, 18.855], [7.845, 0.972, 18.866], [7.829, 9.818, 20.608], [2.607, 5.872, 20.476], [5.224, 1.963, 20.52], [5.198, 7.861, 20.473], [7.844, 3.899, 20.488], [2.61, 11.768, 20.507], [5.239, 4.898, 22.106], [7.86, 0.998, 22.161], [2.565, 8.876, 22.179], [7.828, 6.882, 22.09], [2.635, 2.932, 22.147], [5.225, 10.782, 22.131]]}}, {"contact_face": "(100)", "contact_strains_percent": [-5.0, -5.0], "area_angstrom2": 76.9, "formula": "Ge45In35Si40Y18", "electron_barrier_eV": 0.4, "hole_barrier_eV": 0.64, "interface_energy_J_per_m2": 0.44, "rough_electron_barriers_at_the_semiconductors_upper_and_lower_faces_from_the_field_in_its_middle_eV": [0.59, 0.2], "k_mesh": [4, 4, 1], "largest_force_eV_per_angstrom": 0.115, "relaxation_settled": true, "thickest_mixed_layer_angstrom": 0.0, "contact_atoms": 53, "contact_atoms_over_3.6_angstrom_from_the_semiconductors": 40, "structure_from_the_learned_potential": {"lattice_angstrom": [[3.921, 7.841, 0.0], [-7.841, 3.921, 0.0], [2.06, 1.966, 40.578]], "species": ["In", "In", "In", "In", "In", "In", "In", "In", "In", "Y", "Y", "Y", "Y", "Y", "Ge", "Ge", "Ge", "Ge", "Ge", "Si", "Si", "Si", "Si", "Si", "Ge", "Ge", "Ge", "Ge", "Ge", "Si", "Si", "Si", "Si", "Si", "Ge", "Ge", "Ge", "Ge", "Ge", "Si", "Si", "Si", "Si", "Si", "Ge", "Ge", "Ge", "Ge", "Ge", "Si", "Si", "Si", "Si", "Si", "Ge", "Ge", "Ge", "Ge", "Ge", "Si", "Si", "Si", "Si", "Si", "Ge", "Ge", "Ge", "Ge", "Ge", "Si", "Si", "Si", "Si", "Si", "Ge", "Ge", "Ge", "Ge", "Ge", "Si", "Si", "Si", "Si", "Si", "Ge", "Ge", "Ge", "Ge", "Ge", "Si", "Si", "Si", "Si", "Si", "Ge", "Ge", "Ge", "Ge", "Ge", "Y", "In", "Y", "Y", "Y", "Y", "In", "In", "In", "In", "In", "In", "In", "In", "In", "Y", "Y", "Y", "Y", "In", "In", "In", "In", "In", "In", "In", "In", "In", "In", "In", "In", "Y", "Y", "Y", "Y", "In", "In", "In", "In"], "cartesian_positions_angstrom": [[1.679, 6.905, -14.639], [-4.932, 7.573, -14.638], [-6.818, 4.197, -14.637], [-1.67, 8.788, -14.631], [-0.005, 3.005, -14.249], [-3.906, 4.846, -14.243], [-2.866, 1.983, -14.209], [-1.048, 5.871, -14.2], [-3.92, 9.808, -13.034], [-1.957, 3.93, -11.626], [1.877, 3.92, -11.56], [-5.797, 3.942, -11.557], [1.95, 7.919, -11.554], [-1.944, 7.788, -11.543], [0.012, 5.89, -10.562], [-3.924, 1.969, -10.563], [-3.923, 5.901, -10.543], [0.011, 1.958, -10.539], [-3.916, 9.811, -10.352], [-1.957, 5.883, -9.064], [-1.952, 1.965, -9.062], [-5.873, 5.883, -9.049], [1.898, 5.885, -9.025], [-1.886, 9.804, -9.022], [-1.958, 3.924, -7.651], [-1.952, 7.832, -7.631], [1.955, 7.856, -7.631], [-5.877, 3.931, -7.624], [-5.881, 7.836, -7.626], [0.0, 7.842, -6.239], [-3.913, 3.924, -6.247], [-3.917, 7.842, -6.246], [-0.003, 0.002, -6.246], [-0.005, 3.92, -6.248], [-3.921, 1.96, -4.852], [-3.921, 5.881, -4.852], [-3.921, 9.802, -4.852], [0.0, 1.96, -4.852], [0.0, 5.881, -4.852], [1.96, 5.881, -3.465], [-1.96, 1.96, -3.465], [-1.96, 5.881, -3.465], [-1.96, 9.802, -3.465], [-5.881, 5.881, -3.465], [1.96, 7.841, -2.079], [-1.96, 3.921, -2.079], [-1.96, 7.841, -2.079], [-5.881, 3.921, -2.079], [1.96, 3.921, -2.079], [-3.921, 7.841, -0.693], [0.0, 0.0, -0.693], [0.0, 3.921, -0.693], [0.0, 7.841, -0.693], [-3.921, 3.921, -0.693], [-3.921, 9.802, 0.693], [0.0, 1.96, 0.693], [0.0, 5.881, 0.693], [-3.921, 1.96, 0.693], [-3.921, 5.881, 0.693], [-1.96, 5.881, 2.079], [-1.96, 9.802, 2.079], [-5.881, 5.881, 2.079], [1.96, 5.881, 2.079], [-1.96, 1.96, 2.079], [-1.96, 7.841, 3.465], [-5.881, 3.921, 3.465], [1.96, 3.921, 3.465], [1.96, 7.841, 3.465], [-1.96, 3.921, 3.465], [0.0, 3.921, 4.852], [0.0, 7.841, 4.852], [-3.921, 3.921, 4.852], [-3.921, 7.841, 4.852], [0.0, 0.0, 4.852], [-0.001, 5.876, 6.23], [-3.896, 1.952, 6.252], [-3.91, 5.883, 6.241], [-3.929, 9.795, 6.244], [-0.028, 1.972, 6.251], [-5.894, 5.962, 7.596], [-1.949, 9.722, 7.606], [1.939, 5.923, 7.637], [-1.942, 5.811, 7.636], [-1.963, 1.965, 7.717], [-5.886, 3.929, 8.814], [-1.943, 7.735, 9.02], [1.949, 4.001, 9.042], [1.913, 7.835, 9.107], [-1.927, 3.919, 9.146], [-3.836, 11.671, 10.294], [-4.043, 4.008, 10.323], [-3.906, 7.826, 10.397], [-0.054, 7.74, 10.557], [0.063, 3.983, 10.59], [-0.511, 9.891, 11.625], [0.398, 1.797, 11.689], [-3.31, 9.758, 11.716], [-4.433, 5.937, 11.78], [0.061, 5.883, 12.182], [-5.774, 3.92, 13.466], [-1.905, 1.986, 13.704], [0.885, 3.533, 13.806], [2.658, 6.755, 13.85], [-0.686, 8.219, 13.874], [-2.488, 5.072, 13.891], [-3.822, 7.883, 13.983], [0.141, 0.994, 16.02], [-3.865, 2.956, 16.033], [-2.8, 9.875, 16.094], [-4.853, 5.842, 16.098], [-0.916, 3.895, 16.375], [1.136, 7.889, 16.394], [2.056, 4.935, 16.395], [-1.878, 6.852, 16.428], [-0.883, 8.861, 18.695], [3.074, 6.88, 18.71], [-2.867, 4.889, 18.708], [1.089, 2.929, 18.697], [-5.783, 3.935, 18.406], [-1.855, 1.968, 18.747], [-3.82, 7.849, 18.743], [0.1, 5.893, 18.758], [-3.86, 2.971, 21.092], [0.142, 0.971, 21.09], [-1.828, 6.852, 21.145], [2.029, 4.933, 21.148], [-2.813, 9.847, 21.093], [1.058, 7.814, 21.147], [-4.82, 5.854, 21.092], [-0.852, 3.969, 21.15], [-0.877, 8.815, 23.514], [3.033, 6.876, 23.508], [-2.821, 4.905, 23.51], [1.09, 2.964, 23.514], [-5.775, 3.929, 23.894], [-1.856, 1.97, 23.376], [-3.817, 7.852, 23.382], [0.105, 5.891, 24.012]]}, "structure_relaxed_in_r2scan": {"lattice_angstrom": [[3.921, 7.841, 0.0], [-7.841, 3.921, 0.0], [2.067, 1.965, 40.669]], "species": ["In", "In", "In", "In", "In", "In", "In", "In", "In", "Y", "Y", "Y", "Y", "Y", "Ge", "Ge", "Ge", "Ge", "Ge", "Si", "Si", "Si", "Si", "Si", "Ge", "Ge", "Ge", "Ge", "Ge", "Si", "Si", "Si", "Si", "Si", "Ge", "Ge", "Ge", "Ge", "Ge", "Si", "Si", "Si", "Si", "Si", "Ge", "Ge", "Ge", "Ge", "Ge", "Si", "Si", "Si", "Si", "Si", "Ge", "Ge", "Ge", "Ge", "Ge", "Si", "Si", "Si", "Si", "Si", "Ge", "Ge", "Ge", "Ge", "Ge", "Si", "Si", "Si", "Si", "Si", "Ge", "Ge", "Ge", "Ge", "Ge", "Si", "Si", "Si", "Si", "Si", "Ge", "Ge", "Ge", "Ge", "Ge", "Si", "Si", "Si", "Si", "Si", "Ge", "Ge", "Ge", "Ge", "Ge", "Y", "In", "Y", "Y", "Y", "Y", "In", "In", "In", "In", "In", "In", "In", "In", "In", "Y", "Y", "Y", "Y", "In", "In", "In", "In", "In", "In", "In", "In", "In", "In", "In", "In", "Y", "Y", "Y", "Y", "In", "In", "In", "In"], "cartesian_positions_angstrom": [[1.676, 6.901, -14.711], [-4.901, 7.58, -14.682], [-6.861, 4.191, -14.681], [-1.673, 8.793, -14.705], [0.024, 3.024, -14.218], [-3.942, 4.829, -14.21], [-2.873, 1.974, -14.125], [-1.046, 5.879, -14.126], [-3.921, 9.805, -13.039], [-1.96, 3.926, -11.654], [1.874, 3.916, -11.568], [-5.795, 3.934, -11.569], [1.942, 7.935, -11.591], [-1.943, 7.758, -11.585], [0.02, 5.893, -10.529], [-3.941, 1.956, -10.528], [-3.933, 5.905, -10.501], [0.011, 1.945, -10.502], [-3.921, 9.808, -10.361], [-1.952, 5.895, -9.049], [-1.969, 1.952, -9.05], [-5.883, 5.883, -9.006], [1.907, 5.875, -9.003], [-1.909, 9.812, -9.002], [-1.96, 3.923, -7.657], [-1.959, 7.835, -7.623], [1.959, 7.852, -7.625], [-5.88, 3.925, -7.607], [-5.882, 7.84, -7.607], [0.0, 7.842, -6.239], [-3.911, 3.923, -6.244], [-3.918, 7.84, -6.237], [-0.003, 0.002, -6.237], [-0.01, 3.92, -6.244], [-3.921, 1.96, -4.852], [-3.921, 5.881, -4.852], [-3.921, 9.802, -4.852], [0.0, 1.96, -4.852], [0.0, 5.881, -4.852], [1.96, 5.881, -3.465], [-1.96, 1.96, -3.465], [-1.96, 5.881, -3.465], [-1.96, 9.802, -3.465], [-5.881, 5.881, -3.465], [1.96, 7.841, -2.079], [-1.96, 3.921, -2.079], [-1.96, 7.841, -2.079], [-5.881, 3.921, -2.079], [1.96, 3.921, -2.079], [-3.921, 7.841, -0.693], [0.0, 0.0, -0.693], [0.0, 3.921, -0.693], [0.0, 7.841, -0.693], [-3.921, 3.921, -0.693], [-3.921, 9.802, 0.693], [0.0, 1.96, 0.693], [0.0, 5.881, 0.693], [-3.921, 1.96, 0.693], [-3.921, 5.881, 0.693], [-1.96, 5.881, 2.079], [-1.96, 9.802, 2.079], [-5.881, 5.881, 2.079], [1.96, 5.881, 2.079], [-1.96, 1.96, 2.079], [-1.96, 7.841, 3.465], [-5.881, 3.921, 3.465], [1.96, 3.921, 3.465], [1.96, 7.841, 3.465], [-1.96, 3.921, 3.465], [0.0, 3.921, 4.852], [0.0, 7.841, 4.852], [-3.921, 3.921, 4.852], [-3.921, 7.841, 4.852], [0.0, 0.0, 4.852], [-0.003, 5.877, 6.231], [-3.898, 1.953, 6.238], [-3.907, 5.883, 6.229], [-3.933, 9.796, 6.232], [-0.028, 1.971, 6.24], [-5.888, 5.962, 7.569], [-1.953, 9.716, 7.575], [1.944, 5.933, 7.624], [-1.949, 5.807, 7.63], [-1.965, 1.968, 7.687], [-5.881, 3.922, 8.763], [-1.952, 7.737, 9.004], [1.955, 4.004, 9.012], [1.899, 7.86, 9.085], [-1.92, 3.899, 9.131], [-3.826, 11.708, 10.224], [-4.057, 3.964, 10.276], [-3.913, 7.838, 10.376], [-0.073, 7.743, 10.536], [0.088, 3.991, 10.558], [-0.66, 9.872, 11.587], [0.585, 1.822, 11.624], [-3.311, 9.816, 11.652], [-4.48, 5.894, 11.719], [0.063, 5.879, 12.169], [-5.763, 3.901, 13.509], [-1.91, 2.009, 13.724], [0.9, 3.502, 13.818], [2.663, 6.756, 13.808], [-0.682, 8.238, 13.87], [-2.496, 5.109, 13.868], [-3.815, 7.901, 13.976], [0.114, 0.98, 16.048], [-3.834, 2.97, 16.068], [-2.778, 9.864, 16.107], [-4.859, 5.855, 16.11], [-0.913, 3.92, 16.384], [1.132, 7.869, 16.402], [2.1, 4.922, 16.405], [-1.909, 6.879, 16.45], [-0.886, 8.867, 18.737], [3.081, 6.888, 18.76], [-2.872, 4.89, 18.764], [1.094, 2.925, 18.723], [-5.78, 3.937, 18.416], [-1.853, 1.97, 18.851], [-3.817, 7.851, 18.86], [0.103, 5.894, 18.699], [-3.886, 2.986, 21.145], [0.175, 0.957, 21.14], [-1.805, 6.834, 21.171], [2.012, 4.947, 21.165], [-2.803, 9.862, 21.147], [1.054, 7.806, 21.167], [-4.829, 5.842, 21.144], [-0.843, 3.976, 21.165], [-0.86, 8.783, 23.559], [3.005, 6.863, 23.559], [-2.793, 4.916, 23.562], [1.074, 3.0, 23.557], [-5.775, 3.93, 23.945], [-1.853, 1.971, 23.305], [-3.815, 7.851, 23.347], [0.105, 5.892, 24.259]]}}, {"contact_face": "(210)", "contact_strains_percent": [4.1, -6.9], "area_angstrom2": 92.2, "formula": "Ge54In36Si48Y17", "electron_barrier_eV": 0.45, "hole_barrier_eV": 0.58, "interface_energy_J_per_m2": 0.63, "rough_electron_barriers_at_the_semiconductors_upper_and_lower_faces_from_the_field_in_its_middle_eV": [0.39, 0.52], "k_mesh": [4, 4, 1], "largest_force_eV_per_angstrom": 0.087, "relaxation_settled": true, "thickest_mixed_layer_angstrom": 0.0, "contact_atoms": 53, "contact_atoms_over_3.6_angstrom_from_the_semiconductors": 34, "structure_from_the_learned_potential": {"lattice_angstrom": [[3.921, 7.841, 0.0], [-7.841, 7.841, 0.0], [1.91, -2.415, 38.101]], "species": ["In", "In", "In", "In", "In", "Y", "In", "Y", "In", "In", "In", "In", "In", "Y", "In", "Y", "Y", "Ge", "Ge", "Ge", "Ge", "Ge", "Ge", "Si", "Si", "Si", "Si", "Si", "Si", "Ge", "Ge", "Ge", "Ge", "Ge", "Ge", "Si", "Si", "Si", "Si", "Si", "Si", "Ge", "Ge", "Ge", "Ge", "Ge", "Ge", "Si", "Si", "Si", "Si", "Si", "Si", "Ge", "Ge", "Ge", "Ge", "Ge", "Ge", "Si", "Si", "Si", "Si", "Si", "Si", "Ge", "Ge", "Ge", "Ge", "Ge", "Ge", "Si", "Si", "Si", "Si", "Si", "Si", "Ge", "Ge", "Ge", "Ge", "Ge", "Ge", "Si", "Si", "Si", "Si", "Si", "Si", "Ge", "Ge", "Ge", "Ge", "Ge", "Ge", "Si", "Si", "Si", "Si", "Si", "Si", "Ge", "Ge", "Ge", "Ge", "Ge", "Ge", "Si", "Si", "Si", "Si", "Si", "Si", "Ge", "Ge", "Ge", "Ge", "Ge", "Ge", "Y", "Y", "Y", "Y", "In", "In", "In", "In", "Y", "Y", "In", "In", "In", "In", "In", "In", "Y", "Y", "In", "In", "In", "In", "In", "In", "Y", "Y", "In", "In", "In", "In", "In", "In", "Y", "Y", "In", "In"], "cartesian_positions_angstrom": [[-5.963, 7.88, -15.473], [-0.165, 7.92, -15.279], [-3.983, 11.763, -15.428], [-2.15, 3.828, -15.289], [-3.071, 6.668, -14.366], [2.863, 6.716, -14.59], [-1.24, 10.605, -14.098], [0.668, 2.647, -14.132], [-5.914, 5.621, -13.49], [-4.227, 9.458, -13.182], [0.169, 5.619, -13.25], [1.612, 9.178, -13.09], [-4.972, 12.214, -12.42], [-2.63, 4.414, -12.153], [-7.308, 8.11, -12.077], [-1.514, 8.038, -12.011], [-2.104, 11.673, -10.974], [0.061, 2.679, -10.599], [-3.968, 6.319, -10.396], [0.197, 9.907, -10.546], [-4.066, 13.923, -10.431], [-3.936, 9.004, -10.424], [-0.119, 5.433, -10.394], [-5.872, 9.845, -9.163], [-1.839, 2.026, -9.11], [-2.044, 5.838, -8.979], [-5.946, 5.973, -9.002], [-1.86, 9.614, -9.05], [1.848, 5.9, -9.033], [-1.94, 11.729, -7.682], [1.941, 7.893, -7.692], [-5.979, 7.936, -7.63], [-5.805, 11.763, -7.665], [-1.963, 3.883, -7.599], [-1.921, 7.768, -7.551], [-0.062, 0.004, -6.236], [0.038, 3.914, -6.264], [0.042, 7.853, -6.221], [-3.918, 3.909, -6.246], [-3.962, 7.852, -6.263], [-3.889, 11.76, -6.25], [0.0, 1.96, -4.852], [0.0, 5.881, -4.852], [0.0, 9.802, -4.852], [-3.921, 5.881, -4.852], [-3.921, 9.802, -4.852], [-3.921, 13.722, -4.852], [-1.96, 13.722, -3.465], [-5.881, 9.802, -3.465], [1.96, 5.881, -3.465], [1.96, 9.802, -3.465], [-1.96, 5.881, -3.465], [-1.96, 9.802, -3.465], [-5.881, 7.841, -2.079], [1.96, 3.921, -2.079], [1.96, 7.841, -2.079], [-1.96, 3.921, -2.079], [-1.96, 7.841, -2.079], [-1.96, 11.762, -2.079], [-3.921, 3.921, -0.693], [-3.921, 7.841, -0.693], [-3.921, 11.762, -0.693], [0.0, 0.0, -0.693], [0.0, 3.921, -0.693], [0.0, 7.841, -0.693], [-3.921, 5.881, 0.693], [-3.921, 9.802, 0.693], [-3.921, 13.722, 0.693], [0.0, 1.96, 0.693], [0.0, 5.881, 0.693], [0.0, 9.802, 0.693], [1.96, 9.802, 2.079], [-1.96, 5.881, 2.079], [-1.96, 9.802, 2.079], [-5.881, 5.881, 2.079], [-5.881, 9.802, 2.079], [1.96, 5.881, 2.079], [-1.96, 3.921, 3.465], [-1.96, 7.841, 3.465], [-1.96, 11.762, 3.465], [-5.881, 7.841, 3.465], [1.96, 3.921, 3.465], [1.96, 7.841, 3.465], [0.0, 0.0, 4.852], [0.0, 3.921, 4.852], [0.0, 7.841, 4.852], [-3.921, 3.921, 4.852], [-3.921, 7.841, 4.852], [-3.921, 11.762, 4.852], [-0.016, 1.96, 6.243], [0.014, 5.874, 6.253], [0.001, 9.807, 6.253], [-3.909, 5.88, 6.233], [-3.907, 9.788, 6.242], [-3.943, 13.733, 6.238], [-5.889, 5.949, 7.581], [-5.884, 9.757, 7.601], [-1.95, 5.799, 7.635], [-1.954, 9.784, 7.656], [1.958, 5.908, 7.675], [-1.968, 1.993, 7.664], [-1.939, 11.847, 8.914], [-5.825, 11.707, 8.953], [-2.003, 7.745, 8.991], [-5.921, 7.848, 9.068], [1.902, 7.906, 9.06], [-1.91, 3.901, 9.153], [-3.866, 11.759, 10.322], [-3.93, 7.717, 10.433], [-0.104, 7.682, 10.45], [-0.086, 11.783, 10.445], [0.204, 3.783, 10.496], [-0.06, 0.043, 10.504], [-3.388, 9.774, 11.62], [-4.458, 13.696, 11.759], [-0.77, 9.849, 11.756], [0.722, 5.712, 11.943], [-4.11, 5.792, 12.022], [0.221, 1.889, 12.128], [1.548, 8.327, 12.648], [-1.689, 4.203, 12.666], [-5.17, 8.145, 13.285], [-2.784, 11.972, 13.36], [-2.037, 7.117, 14.176], [-5.899, 11.03, 14.222], [-0.018, 10.669, 14.412], [-4.046, 14.734, 14.457], [0.796, 5.81, 15.232], [-0.917, 1.908, 15.375], [-3.131, 9.651, 15.426], [-4.968, 5.812, 15.44], [-2.077, 4.684, 16.144], [-4.042, 12.502, 16.437], [-5.988, 8.576, 16.424], [-0.047, 8.506, 16.366], [-3.054, 7.345, 17.515], [-1.109, 11.275, 17.44], [0.938, 3.493, 17.411], [2.741, 7.381, 17.521], [-6.03, 6.217, 18.499], [-4.048, 10.118, 18.504], [-0.153, 6.123, 18.458], [-2.05, 2.375, 18.418], [-7.02, 8.988, 19.538], [-5.052, 12.836, 19.624], [-3.111, 5.035, 19.549], [-1.045, 8.921, 19.499], [1.825, 7.765, 20.592], [-0.115, 3.837, 20.7], [-4.067, 7.819, 20.644], [-2.105, 11.665, 20.523], [0.866, 10.5, 21.557], [-1.11, 6.61, 21.62], [-3.1, 14.498, 21.601], [-5.126, 10.458, 21.729]]}, "structure_relaxed_in_r2scan": {"lattice_angstrom": [[3.921, 7.841, 0.0], [-7.841, 7.841, 0.0], [1.909, -2.373, 38.169]], "species": ["In", "In", "In", "In", "In", "Y", "In", "Y", "In", "In", "In", "In", "In", "Y", "In", "Y", "Y", "Ge", "Ge", "Ge", "Ge", "Ge", "Ge", "Si", "Si", "Si", "Si", "Si", "Si", "Ge", "Ge", "Ge", "Ge", "Ge", "Ge", "Si", "Si", "Si", "Si", "Si", "Si", "Ge", "Ge", "Ge", "Ge", "Ge", "Ge", "Si", "Si", "Si", "Si", "Si", "Si", "Ge", "Ge", "Ge", "Ge", "Ge", "Ge", "Si", "Si", "Si", "Si", "Si", "Si", "Ge", "Ge", "Ge", "Ge", "Ge", "Ge", "Si", "Si", "Si", "Si", "Si", "Si", "Ge", "Ge", "Ge", "Ge", "Ge", "Ge", "Si", "Si", "Si", "Si", "Si", "Si", "Ge", "Ge", "Ge", "Ge", "Ge", "Ge", "Si", "Si", "Si", "Si", "Si", "Si", "Ge", "Ge", "Ge", "Ge", "Ge", "Ge", "Si", "Si", "Si", "Si", "Si", "Si", "Ge", "Ge", "Ge", "Ge", "Ge", "Ge", "Y", "Y", "Y", "Y", "In", "In", "In", "In", "Y", "Y", "In", "In", "In", "In", "In", "In", "Y", "Y", "In", "In", "In", "In", "In", "In", "Y", "Y", "In", "In", "In", "In", "In", "In", "Y", "Y", "In", "In"], "cartesian_positions_angstrom": [[-6.002, 7.86, -15.539], [-0.188, 7.928, -15.297], [-3.989, 11.75, -15.443], [-2.196, 3.784, -15.334], [-3.039, 6.663, -14.37], [2.852, 6.706, -14.604], [-1.296, 10.576, -14.082], [0.611, 2.603, -14.131], [-5.922, 5.632, -13.516], [-4.272, 9.435, -13.167], [0.169, 5.604, -13.194], [1.598, 9.146, -13.052], [-4.966, 12.234, -12.42], [-2.668, 4.374, -12.237], [-7.317, 8.104, -12.067], [-1.55, 8.047, -11.982], [-2.086, 11.695, -10.977], [0.028, 2.685, -10.568], [-3.91, 6.281, -10.39], [0.204, 9.884, -10.559], [-4.048, 13.926, -10.429], [-3.951, 9.012, -10.406], [-0.094, 5.377, -10.352], [-5.89, 9.85, -9.142], [-1.849, 2.021, -9.086], [-2.02, 5.832, -8.933], [-5.928, 5.988, -8.999], [-1.867, 9.63, -9.045], [1.883, 5.902, -9.012], [-1.951, 11.738, -7.681], [1.949, 7.888, -7.671], [-5.963, 7.944, -7.621], [-5.81, 11.764, -7.65], [-1.959, 3.872, -7.576], [-1.913, 7.779, -7.546], [-0.051, 0.001, -6.227], [0.038, 3.913, -6.254], [0.046, 7.857, -6.211], [-3.925, 3.904, -6.242], [-3.95, 7.853, -6.257], [-3.892, 11.765, -6.243], [0.0, 1.96, -4.852], [0.0, 5.881, -4.852], [0.0, 9.802, -4.852], [-3.921, 5.881, -4.852], [-3.921, 9.802, -4.852], [-3.921, 13.722, -4.852], [-1.96, 13.722, -3.465], [-5.881, 9.802, -3.465], [1.96, 5.881, -3.465], [1.96, 9.802, -3.465], [-1.96, 5.881, -3.465], [-1.96, 9.802, -3.465], [-5.881, 7.841, -2.079], [1.96, 3.921, -2.079], [1.96, 7.841, -2.079], [-1.96, 3.921, -2.079], [-1.96, 7.841, -2.079], [-1.96, 11.762, -2.079], [-3.921, 3.921, -0.693], [-3.921, 7.841, -0.693], [-3.921, 11.762, -0.693], [0.0, 0.0, -0.693], [0.0, 3.921, -0.693], [0.0, 7.841, -0.693], [-3.921, 5.881, 0.693], [-3.921, 9.802, 0.693], [-3.921, 13.722, 0.693], [0.0, 1.96, 0.693], [0.0, 5.881, 0.693], [0.0, 9.802, 0.693], [1.96, 9.802, 2.079], [-1.96, 5.881, 2.079], [-1.96, 9.802, 2.079], [-5.881, 5.881, 2.079], [-5.881, 9.802, 2.079], [1.96, 5.881, 2.079], [-1.96, 3.921, 3.465], [-1.96, 7.841, 3.465], [-1.96, 11.762, 3.465], [-5.881, 7.841, 3.465], [1.96, 3.921, 3.465], [1.96, 7.841, 3.465], [0.0, 0.0, 4.852], [0.0, 3.921, 4.852], [0.0, 7.841, 4.852], [-3.921, 3.921, 4.852], [-3.921, 7.841, 4.852], [-3.921, 11.762, 4.852], [-0.019, 1.959, 6.237], [0.004, 5.871, 6.244], [-0.0, 9.804, 6.247], [-3.907, 5.88, 6.234], [-3.912, 9.785, 6.237], [-3.943, 13.729, 6.233], [-5.889, 5.935, 7.575], [-5.891, 9.754, 7.591], [-1.948, 5.803, 7.641], [-1.956, 9.765, 7.64], [1.949, 5.885, 7.654], [-1.966, 1.986, 7.653], [-1.921, 11.814, 8.888], [-5.836, 11.696, 8.954], [-2.008, 7.743, 9.01], [-5.937, 7.843, 9.049], [1.894, 7.884, 9.025], [-1.899, 3.896, 9.15], [-3.847, 11.735, 10.272], [-3.959, 7.694, 10.412], [-0.082, 7.675, 10.427], [-0.079, 11.77, 10.418], [0.202, 3.754, 10.511], [-0.088, 0.05, 10.46], [-3.393, 9.768, 11.576], [-4.432, 13.696, 11.693], [-0.838, 9.844, 11.722], [0.858, 5.695, 11.922], [-4.219, 5.749, 11.969], [0.195, 1.848, 12.16], [1.45, 8.4, 12.671], [-1.628, 4.397, 12.704], [-5.054, 8.125, 13.323], [-2.856, 11.976, 13.351], [-1.904, 7.248, 14.205], [-5.897, 11.031, 14.186], [0.011, 10.746, 14.382], [-4.03, 14.781, 14.389], [0.853, 5.838, 15.249], [-0.914, 1.926, 15.331], [-3.134, 9.696, 15.467], [-4.96, 5.789, 15.414], [-2.028, 4.729, 16.167], [-4.037, 12.53, 16.409], [-5.982, 8.58, 16.409], [-0.052, 8.55, 16.366], [-3.076, 7.365, 17.509], [-1.111, 11.288, 17.47], [0.92, 3.492, 17.399], [2.747, 7.392, 17.495], [-6.029, 6.228, 18.502], [-4.062, 10.128, 18.52], [-0.17, 6.133, 18.478], [-2.048, 2.37, 18.43], [-7.012, 8.991, 19.556], [-5.063, 12.853, 19.607], [-3.113, 5.048, 19.562], [-1.033, 8.929, 19.527], [1.818, 7.781, 20.584], [-0.109, 3.851, 20.698], [-4.067, 7.839, 20.652], [-2.117, 11.679, 20.562], [0.882, 10.517, 21.602], [-1.145, 6.62, 21.666], [-3.104, 14.496, 21.627], [-5.12, 10.48, 21.792]]}}], "notes_on_the_results": {"notes": ["the search could add or remove atoms at the chemical potentials given, as if from a reservoir, and the interface energy includes what that gained; had the two crystals been their only source, with pure elements left over, the same cells would give 1.14 J/m², or less if those elements reacted in turn"]}, "run_times": ["structure search with the learned potential PET-MAD, 3 runs (138 to 160 atoms): 530 to 751 s each on 16 vCPUs (AMD EPYC, Intel Xeon).", "r²SCAN relaxation in our DFT code, 3 runs (138 to 160 atoms): 142 to 270 s each on 16 vCPUs (AMD EPYC, Intel Xeon).", "r²SCAN single point in our DFT code (160 atoms): 780 s on 16 vCPUs (AMD EPYC).", "r²SCAN single point in our DFT code (138 atoms): 219 s on 16 vCPUs (AMD EPYC).", "r²SCAN single point in our DFT code (155 atoms): 297 s on 60 vCPUs (Intel Xeon)."]}